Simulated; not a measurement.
{"formula": "NaPbVO5", "space_group": "C2/c", "property": "refractive index and optical absorption", "method": {"name": "r²SCAN by independent particles, moved to HSE06's gap, without excitons, local fields, phonons or spin–orbit coupling", "program": "dft", "known_error": "In our tests on 54 crystals with direct gaps over 1.2 eV, it missed the refractive index measured below the gap by 3% on average, while Abbe numbers were about a quarter too high, and absorption near the edge was often only half the measured."}, "notes": ["If p, d or f levels of Pb form a band edge, spin–orbit coupling mixes them, which can brighten a weak or forbidden transition, though not one that parity forbids, and can shrink the spread between polarisations.", "The onsets share the error of HSE06's gap. In our tests on 25 oxides of early transition metals to which it gave 2 to 4 eV, HSE06 missed the measured gap, mostly an edge of absorption, by 0.4 eV on average, and was usually too wide.", "Coordinates of k are in the reciprocal axes of the conventional cell.", "The remaining notes are on the crystal's structure and ground state.", "The gap in r²SCAN is typically 20 to 30% too narrow, by our tests."], "structure": {"cell": {"a": 7.06, "b": 9.318, "c": 7.397, "beta": 112.87}, "sites": [["Na", "4e", 0, 0.3375, 0.25], ["Pb", "4a", 0, 0, 0], ["V", "4e", 0, 0.6779, 0.25], ["O", "4e", 0, 0.0945, 0.25], ["O", "8f", 0.1146, 0.2135, 0.635], ["O", "8f", 0.1748, 0.4329, 0.9173]], "relaxed_in": "r²SCAN", "starting_structure": "a calculated one from the Alexandria database"}, "values": {"refractive_index_at_long_wavelengths": 2.06, "electronic_permittivity": 4.22, "refractive_index_at_589_nm": 2.14, "refractive_index_at_589_nm_by_polarisation": {"nearly perpendicular to the bc plane": 2.05, "along b": 2.16, "at 9° from c": 2.2}, "birefringence_at_long_wavelengths": 0.124, "birefringence_at_589_nm": 0.145, "abbe_number": 16, "onset_of_direct_absorption_at_1_per_μm_eV": 3.21, "onset_above_band_gap_eV": 0.36, "onset_of_direct_absorption_at_10_per_μm_eV": 3.89, "direct_absorption_at_589_nm_per_μm": 0, "efficiency_of_an_ideal_solar_cell_0.5_μm_thick_by_direct_absorption_percent": 2.6}, "ground_state": {"method": "r²SCAN", "program": "dft", "energy_above_hull_meV_per_atom": 18, "magnetic_order": "none"}, "notes_on_the_results": {"notes": ["Every transition is moved up by 0.95 eV, which makes the least direct gap 2.86 eV, as in HSE06. That is also its band gap, to within 0.02 eV.", "The transition across r²SCAN's least direct gap, at the zone-boundary point k = (0, 1, 0), is forbidden or nearly so: its Kane energy 2|p|²/m is under 0.01 eV. The first transition at that point whose mean Kane energy is 1 eV or more lies 2.98 eV higher.", "Direct absorption that is under 1 per μm, but can still matter in a thick piece, begins at the least direct gap of 2.86 eV.", "Some polarisation reaches 1 per μm at 3.17 eV, and at 3.43 eV all of them do, a spread of 0.26 eV. The first polarisation lies nearly perpendicular to the ab plane and the last nearly perpendicular to the bc plane, 84° apart.", "Up to 10 eV, the mean ε₂, smoothed by 0.1 eV, has peaks of 5.8 at 5.5 eV and 6.3 at 7.6 eV.", "Sunlight (AM1.5G) offers 2.7 mA/cm² above the band gap of 2.85 eV, of which a film 500 nm thick on a mirror, with no reflection at its front, absorbs 1.1. With only the radiative loss of a perfect absorber with that gap, a film's efficiency would be 2.6%."]}, "run_times": {"this_property": ["HSE06 single point with band energies (16 atoms, 45 k-points, bands at 6 k-points): 29 s on 16 vCPUs (Intel Xeon).", "r²SCAN single point with independent-particle optics (16 atoms, 84 k-points, 125 bands, k·p interpolation between the k-points): 99 s on 4 vCPUs (Intel Xeon).", "r²SCAN single point with independent-particle optics (16 atoms, 84 k-points, 1 k-point for the optics, 34 empty bands): 36 s on 4 vCPUs (Intel Xeon).", "Together these used 17 vCPU-minutes."]}}